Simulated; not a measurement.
{"material": "amorphous SiO₂/largely crystalline HfO₂ with an oxide layer of 50% Sm and 50% Te", "family": "dipole layers between amorphous silica and largely crystalline hafnia", "design": {"dopant": "Sm", "codopant": "Te", "share": 50}, "added_cations_1e14_per_cm2": {"Sm": 3.63, "Te": 3.63}, "method": "Learned potentials made this structure. NEP89 quenched the two films, and PET-MAD relaxed them, and then, with every mass set to 25 u, melted the middle of the stack at 5000 K, held it at 3200 K for 4.5 ps, cooled it to 1400 K in 9 ps and then to 100 K, and relaxed it. r²SCAN in our DFT code at 500 eV (PAW, Γ point, dipole correction) then relaxed it for up to 12 steps, towards 0.12 eV/Å. Atoms tagged 0 stayed where the potentials put them, and those tagged 2 moved as one body. The undoped stacks' and crystalline oxides' values were calculated beforehand in our DFT code, with the same PAW files. A threshold shift is the vacuum step of a blank, which is the same stack with a layer of HfO₂, less this stack's. The learned potential is poor for open 4f shells, so it melted Y in place of Sm, and only the DFT relaxation tells the two apart. There Sm is trivalent, with its 4f electrons held in the core, so their levels are left out of the gap.", "check_against_measurements": "This method missed its check: for six elements, differences between mean shifts were 0.32 V off, where 0.25 was allowed and predicting no change gives 0.44. That supports a large change's direction, and not its size. The other quantities are unchecked. No measured shift was compared for Sm. No measured shift was compared for Te.", "limits": "There is no silicon channel, gate metal or fixed charge, and the layer was put at the interface by hand. The potentials have no explicit long-range electrostatics. PET-MAD's energies favour large dipoles more than r²SCAN's do, so it probably exaggerates differences between layers. The slab's free faces can set its gap. The melt's height is fixed by an assumed volume for each oxide, which the added thickness mostly repeats.", "note": "This is one small glass. Its step scatters from glass to glass by 0.6 to 1.2 V, depending on the layer, so only the mean of many is a prediction. A state's shares are as our DFT code divides it among the atoms, and another division would give other shares.", "caution": "Some of these results are doubtful; see the notes after them.", "zero_of_the_shifts": "The blank only adds HfO₂ to HfO₂, which should shift nothing, yet its vacuum step lies 0.26 ± 0.05 V from that of the stack with no layer, for an unknown cause. So the zero of these shifts is unsure by about that much, and those from the blank were mostly more negative than the measured ones.", "threshold_shift_of_all_cells_V": {"mean": -0.492, "standard_error": 0.078, "cells": 128, "mean_from_the_stack_with_no_layer": -0.228}, "r2SCAN": {"vacuum_step_hafnia_less_silica_eV": -1.735, "slab_gap_eV": 3.221, "highest_filled_state_shares": {"Si": 0.03, "O": 0.93, "Hf": 0.0, "Sm": 0.02, "Te": 0.02}, "lowest_empty_state_shares": {"Si": 0.01, "O": 0.42, "Hf": 0.03, "Sm": 0.01, "Te": 0.53}, "threshold_shift_V": -0.24, "largest_force_left_eV_per_angstrom": 0.107, "dopants": {"Sm": {"effective_coordination_number": 5.37, "oxygen_bond_angstrom": 2.321, "share_of_its_oxygens_on_Si": 0.32, "share_of_its_oxygens_on_Hf": 0.53}, "Te": {"effective_coordination_number": 3.16, "oxygen_bond_angstrom": 1.903, "share_of_its_oxygens_on_Si": 0.15, "share_of_its_oxygens_on_Hf": 0.54}}, "Si_O_Si_bridges": 44, "oxygens_on_one_Si": 8, "O_O_bonds": 0}, "structure_from_the_learned_potentials": {"cell_angstrom": [10.5, 10.5, 30.0], "elements": "Si Si O O O Si O Si Si O O Si O O Si O O O O O O Si O O Si Si Si Si O O O Si O O O O Si O Si O O O O O Si O O O Si O O Si O Si O O Si O O O Si O Si O O O O O Si O Si O O O O Hf O Hf O Hf O O Hf O Hf Hf O O Hf O O O Hf O Hf O Hf O O O Hf O Hf O Hf Hf O Hf O O O O O O O O O O O O Hf O O O O Hf Hf O O Hf O O O Hf Hf Hf O Hf O O Hf O O O O O O Sm Te O O Te Sm Sm O Te O O O O O Sm Te O O O", "tags": "0110110001000111101101101011110110011101111111001001001110100000110001002121111122221222211212122111112211122121112121212212121212222122211122111111111111111111111111", "positions_angstrom": [[5.265, 9.789, 6.364], [7.562, 5.768, 9.41], [0.916, 6.751, 13.371], [4.364, 3.748, 6.768], [8.508, 5.029, 10.493], [1.89, 5.446, 13.691], [2.082, 4.79, 7.419], [4.171, 7.804, 8.377], [0.012, 1.104, 7.09], [4.491, 10.19, 11.57], [4.382, 6.175, 8.096], [0.307, 8.926, 6.099], [2.952, 1.602, 7.573], [0.244, 1.088, 12.527], [9.247, 9.005, 11.102], [5.981, 1.535, 13.488], [7.654, 6.446, 12.868], [5.263, 8.869, 7.741], [9.624, 2.548, 10.457], [9.368, 10.499, 10.548], [6.665, 4.502, 8.889], [4.168, 8.588, 11.48], [1.822, 2.942, 9.296], [0.81, 10.486, 6.202], [1.184, 0.498, 13.714], [8.231, 9.89, 6.336], [1.271, 8.257, 12.874], [6.912, 7.411, 11.856], [2.634, 4.881, 12.356], [2.659, 0.651, 13.065], [0.596, 0.721, 8.588], [7.044, 2.416, 12.534], [0.893, 4.46, 14.469], [3.448, 6.298, 5.728], [4.139, 8.991, 5.437], [7.815, 8.8, 11.821], [3.357, 0.856, 11.621], [6.526, 2.827, 11.067], [2.056, 1.378, 8.906], [2.742, 8.288, 12.21], [9.377, 7.998, 9.884], [2.745, 8.318, 16.86], [6.746, 6.845, 10.316], [4.871, 4.074, 13.225], [9.882, 4.167, 10.437], [3.711, 2.407, 11.621], [1.498, 8.148, 5.308], [10.365, 4.466, 8.895], [9.562, 1.304, 11.456], [6.758, 9.815, 5.677], [2.825, 8.132, 7.518], [5.751, 3.524, 9.8], [8.307, 6.558, 8.188], [2.994, 7.885, 5.911], [4.027, 8.092, 9.945], [2.576, 0.582, 10.208], [3.913, 3.986, 11.937], [8.932, 0.849, 6.727], [0.066, 8.647, 11.916], [9.318, 9.075, 5.41], [3.603, 5.219, 6.988], [0.397, 2.699, 6.98], [4.455, 2.186, 7.375], [5.073, 0.924, 6.538], [4.594, 4.441, 10.52], [0.019, 4.54, 11.839], [5.297, 2.321, 8.774], [10.45, 8.149, 7.517], [1.056, 3.74, 8.089], [5.38, 7.844, 12.246], [9.045, 8.014, 8.347], [8.076, 9.159, 7.769], [2.088, 5.704, 24.632], [5.427, 1.835, 20.746], [9.084, 5.704, 24.629], [0.534, 5.794, 20.434], [5.724, 9.853, 21.064], [5.752, 8.619, 19.356], [8.42, 0.68, 15.197], [7.341, 0.759, 20.536], [9.077, 2.894, 24.688], [2.083, 0.453, 24.638], [0.335, 1.745, 24.266], [0.339, 0.492, 22.683], [5.51, 3.237, 19.289], [9.09, 9.583, 23.169], [9.089, 0.455, 24.64], [0.334, 3.218, 22.88], [3.836, 6.994, 24.265], [4.175, 1.862, 18.489], [5.639, 4.463, 21.018], [5.585, 8.143, 24.692], [7.14, 5.926, 20.633], [5.581, 0.453, 24.625], [3.769, 0.634, 20.529], [7.344, 0.486, 22.682], [2.087, 4.331, 23.161], [7.249, 2.247, 19.069], [5.291, 7.009, 20.526], [3.976, 9.638, 19.127], [5.576, 3.39, 14.902], [2.067, 4.603, 21.099], [9.081, 4.329, 23.163], [7.322, 5.74, 22.682], [8.899, 3.505, 19.174], [3.771, 5.602, 20.497], [0.037, 7.678, 19.871], [5.579, 4.333, 23.165], [2.088, 2.896, 24.689], [7.657, 7.67, 19.952], [2.086, 8.146, 24.691], [7.466, 3.554, 13.618], [2.049, 9.792, 21.018], [7.221, 4.87, 18.827], [7.34, 8.464, 22.88], [0.292, 10.352, 18.872], [5.581, 5.702, 24.643], [9.054, 9.948, 20.96], [3.824, 0.484, 22.677], [9.102, 5.518, 15.755], [5.587, 9.575, 23.162], [5.578, 2.894, 24.689], [8.959, 7.01, 17.804], [3.837, 8.46, 22.872], [1.548, 2.328, 17.42], [3.831, 1.744, 24.258], [7.126, 6.196, 17.011], [3.833, 3.208, 22.864], [5.922, 1.598, 16.033], [7.335, 6.993, 24.267], [0.339, 8.464, 22.87], [0.34, 5.741, 22.678], [7.328, 3.214, 22.87], [0.489, 0.815, 20.639], [0.339, 6.997, 24.26], [2.088, 9.582, 23.163], [3.84, 5.737, 22.681], [9.111, 8.834, 19.102], [3.064, 6.133, 14.645], [4.194, 4.667, 18.831], [7.331, 1.747, 24.261], [9.091, 8.144, 24.692], [2.367, 6.784, 19.819], [9.333, 2.019, 20.464], [6.116, 4.833, 16.045], [8.994, 4.899, 20.935], [7.64, 7.721, 15.66], [1.952, 8.695, 18.977], [9.496, 7.569, 16.016], [9.36, 2.82, 17.366], [5.797, 7.43, 17.733], [3.259, 6.546, 16.545], [9.149, 5.075, 13.439], [0.437, 4.215, 16.624], [1.095, 9.379, 14.04], [6.664, 0.268, 14.922], [3.736, 3.165, 15.863], [9.501, 9.277, 17.069], [2.163, 1.795, 20.444], [7.287, 9.996, 18.94], [0.074, 4.653, 18.892], [10.104, 0.878, 16.755], [3.19, 1.644, 16.837], [8.24, 1.382, 12.369], [0.961, 1.208, 15.118], [1.548, 5.998, 17.03]]}, "structure_after_r2SCAN": {"cell_angstrom": [10.5, 10.5, 30.0], "elements": "Si Si O O O Si O Si Si O O Si O O Si O O O O O O Si O O Si Si Si Si O O O Si O O O O Si O Si O O O O O Si O O O Si O O Si O Si O O Si O O O Si O Si O O O O O Si O Si O O O O Hf O Hf O Hf O O Hf O Hf Hf O O Hf O O O Hf O Hf O Hf O O O Hf O Hf O Hf Hf O Hf O O O O O O O O O O O O Hf O O O O Hf Hf O O Hf O O O Hf Hf Hf O Hf O O Hf O O O O O O Sm Te O O Te Sm Sm O Te O O O O O Sm Te O O O", "tags": "0110110001000111101101101011110110011101111111001001001110100000110001002121111122221222211212122111112211122121112121212212121212222122211122111111111111111111111111", "positions_angstrom": [[5.265, 9.789, 6.364], [7.557, 5.768, 9.409], [0.953, 6.804, 13.308], [4.364, 3.748, 6.768], [8.523, 5.058, 10.506], [2.014, 5.574, 13.638], [2.082, 4.79, 7.419], [4.171, 7.804, 8.377], [0.012, 1.104, 7.09], [4.533, 10.2, 11.521], [4.382, 6.175, 8.096], [0.307, 8.926, 6.099], [2.952, 1.602, 7.573], [0.405, 1.069, 12.368], [9.112, 9.025, 11.102], [6.066, 1.515, 13.455], [7.542, 6.495, 12.862], [5.263, 8.869, 7.741], [9.626, 2.552, 10.414], [9.306, 10.509, 10.546], [6.665, 4.502, 8.889], [4.1, 8.624, 11.441], [1.82, 2.941, 9.294], [0.81, 10.486, 6.202], [1.282, 0.572, 13.647], [8.231, 9.89, 6.336], [1.186, 8.34, 12.833], [6.788, 7.419, 11.822], [2.723, 4.985, 12.301], [2.786, 0.677, 13.072], [0.596, 0.721, 8.588], [7.128, 2.414, 12.528], [1.102, 4.571, 14.473], [3.448, 6.298, 5.728], [4.139, 8.991, 5.437], [7.638, 8.836, 11.728], [3.419, 0.886, 11.598], [6.589, 2.795, 11.059], [2.056, 1.378, 8.906], [2.601, 8.424, 12.06], [9.373, 8.022, 9.895], [3.103, 8.621, 16.632], [6.692, 6.825, 10.292], [4.899, 4.102, 13.235], [9.885, 4.165, 10.422], [3.75, 2.445, 11.605], [1.498, 8.148, 5.308], [10.365, 4.466, 8.895], [9.629, 1.313, 11.417], [6.758, 9.815, 5.677], [2.825, 8.132, 7.518], [5.789, 3.502, 9.803], [8.307, 6.558, 8.188], [2.994, 7.885, 5.911], [3.995, 8.1, 9.926], [2.602, 0.605, 10.209], [3.966, 4.02, 11.928], [8.932, 0.849, 6.727], [-0.203, 8.639, 12.099], [9.318, 9.075, 5.41], [3.603, 5.219, 6.988], [0.397, 2.699, 6.98], [4.455, 2.186, 7.375], [5.073, 0.924, 6.538], [4.67, 4.452, 10.526], [0.078, 4.525, 11.801], [5.297, 2.321, 8.774], [10.45, 8.149, 7.517], [1.056, 3.74, 8.089], [5.246, 7.8, 12.23], [9.045, 8.014, 8.347], [8.076, 9.159, 7.769], [2.227, 5.974, 24.643], [5.552, 2.067, 20.755], [9.223, 5.974, 24.64], [0.684, 6.044, 20.477], [5.875, 10.086, 21.057], [5.91, 8.85, 19.348], [8.431, 0.666, 15.199], [7.492, 0.988, 20.54], [9.216, 3.165, 24.699], [2.222, 0.724, 24.649], [0.474, 2.016, 24.277], [0.478, 0.762, 22.693], [5.648, 3.463, 19.309], [9.23, 9.853, 23.18], [9.228, 0.725, 24.651], [0.473, 3.488, 22.891], [3.975, 7.264, 24.275], [4.35, 2.06, 18.466], [5.778, 4.704, 21.029], [5.725, 8.414, 24.702], [7.276, 6.161, 20.64], [5.72, 0.724, 24.636], [3.899, 0.842, 20.531], [7.483, 0.757, 22.693], [2.226, 4.602, 23.172], [7.399, 2.492, 19.104], [5.433, 7.24, 20.503], [4.129, 9.851, 19.11], [5.725, 3.547, 14.894], [2.219, 4.85, 21.119], [9.22, 4.599, 23.173], [7.461, 6.01, 22.693], [9.059, 3.746, 19.206], [3.907, 5.847, 20.498], [0.164, 7.906, 19.924], [5.718, 4.604, 23.176], [2.227, 3.166, 24.7], [7.792, 7.912, 19.994], [2.225, 8.416, 24.701], [7.503, 3.584, 13.607], [2.196, 10.045, 21.017], [7.358, 5.099, 18.831], [7.48, 8.734, 22.89], [0.38, 10.597, 18.908], [5.72, 5.972, 24.654], [9.182, 10.183, 20.981], [3.963, 0.755, 22.688], [9.269, 5.641, 15.803], [5.726, 9.846, 23.172], [5.718, 3.164, 24.7], [9.092, 7.166, 17.83], [3.976, 8.731, 22.882], [1.741, 2.377, 17.389], [3.97, 2.015, 24.269], [7.278, 6.377, 17.013], [3.972, 3.478, 22.874], [6.022, 1.74, 16.004], [7.474, 7.264, 24.277], [0.478, 8.734, 22.88], [0.48, 6.012, 22.688], [7.468, 3.484, 22.881], [0.644, 1.053, 20.65], [0.478, 7.268, 24.271], [2.227, 9.852, 23.174], [3.979, 6.008, 22.691], [9.26, 9.034, 19.129], [3.163, 6.368, 14.539], [4.326, 4.888, 18.847], [7.471, 2.018, 24.271], [9.23, 8.414, 24.703], [2.5, 7.033, 19.843], [9.482, 2.265, 20.5], [6.3, 5.016, 15.984], [9.13, 5.143, 20.954], [7.861, 7.899, 15.658], [2.064, 8.898, 18.788], [9.699, 7.666, 16.036], [9.53, 3.061, 17.416], [5.979, 7.642, 17.728], [3.454, 6.821, 16.4], [9.201, 5.2, 13.416], [0.731, 4.408, 16.688], [1.134, 9.464, 14.008], [6.668, 0.327, 14.938], [3.884, 3.362, 15.904], [9.906, 9.33, 17.12], [2.316, 2.029, 20.414], [7.458, 10.231, 18.919], [0.262, 4.874, 18.954], [10.198, 1.049, 16.703], [3.416, 1.794, 16.819], [8.393, 1.457, 12.441], [1.028, 1.37, 14.992], [1.734, 6.425, 17.036]]}, "notes_on_the_results": {"known_limit": "Where our DFT code holds a lanthanide's 4f shell in the core, it uses pslibrary's PAW files with an added f projector. That projector was set by agreement with VASP, so a repeat in VASP isn't wholly independent. "}, "run_times": ["melt and quench of 2 cells with the learned potential PET-MAD, 64 runs (166 atoms): 2,149 to 7,914 s each on 4 vCPUs (AMD EPYC, Intel Xeon).", "r²SCAN relaxation in our DFT code, 128 runs (166 atoms): 129 to 959 s each on 16 vCPUs (AMD EPYC, Intel Xeon).", "HSE06 single point in our DFT code, 4 runs (166 atoms): 522 to 1,186 s each on 16 vCPUs (AMD EPYC, Intel Xeon)."]}